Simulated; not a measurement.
{"formula": "C28H10F10", "space_group": "P-1", "property": "Bader charges", "method": {"name": "r²SCAN+rVV10, with Bader's analysis of the density", "program": "our DFT code", "known_error": "In our tests on over 100 crystals, our DFT code's and VASP's mean charges of an element differed by 0.01 e in the median, and by about 0.3 e at most, in perchlorates, where our DFT code's match a calculation with all the electrons."}, "notes": ["Sites are numbered by element in the order of the structure's list, and are given only where an element's atoms differ by 0.05 e or more.", "A Bader charge is not an oxidation state: in a salt it's usually smaller, and in an alloy it also counts how the atoms share the space.", "Our own script averages the atoms' charges, and gives any maximum of the density on a bond between two like atoms of a non-metal or metalloid to those atoms.", "The remaining notes are on the crystal's structure and ground state.", "In a crystal of molecules, the gap in r²SCAN+rVV10 was typically 35 to 45% narrower than by G₀W₀ in our tests."], "values": {"mean_charges_e": {"C": 0.22, "H": 0.07, "F": -0.67}, "charges_of_unlike_sites_e": {"C1": -0.1, "C2": -0.19, "C3": -0.04, "C4": 0.65, "C5": 0.18, "C6": 0.08, "C7": 0.63, "C8": -0.03, "C9": 0.65, "C10": -0.05, "C11": 0.65, "C12": -0.02, "C13": 0.65, "C14": -0.04}, "mean_basin_volumes_Å3": {"C": 10.0, "H": 6.6, "F": 15.2}}, "structure": {"cell": {"a": 5.948, "b": 7.314, "c": 12.441, "alpha": 85.68, "beta": 84.62, "gamma": 85.02}, "sites": [["C", "2i", 0.0226, 0.0127, 0.0451], ["C", "2i", 0.0221, 0.5129, 0.0453], ["C", "2i", 0.0598, 0.3722, 0.6676], ["C", "2i", 0.0564, 0.854, 0.6711], ["C", "2i", 0.0686, 0.0385, 0.1511], ["C", "2i", 0.0688, 0.5373, 0.1523], ["C", "2i", 0.0946, 0.8744, 0.7771], ["C", "2i", 0.1021, 0.388, 0.774], ["C", "2i", 0.1507, 0.0812, 0.3659], ["C", "2i", 0.1528, 0.5711, 0.3671], ["C", "2i", 0.2757, 0.9743, 0.191], ["C", "2i", 0.2837, 0.4829, 0.1875], ["C", "2i", 0.316, 0.9938, 0.2971], ["C", "2i", 0.324, 0.4995, 0.2942], ["H", "2i", 0.1932, 0.3157, 0.6113], ["H", "2i", 0.1847, 0.5836, 0.4505], ["H", "2i", 0.2666, 0.3434, 0.8016], ["H", "2i", 0.4162, 0.4271, 0.1305], ["H", "2i", 0.4896, 0.4551, 0.3208], ["F", "2i", 0.2163, 0.7724, 0.6045], ["F", "2i", 0.1914, 0.1038, 0.4671], ["F", "2i", 0.2931, 0.8088, 0.8114], ["F", "2i", 0.4375, 0.8917, 0.1264], ["F", "2i", 0.4877, 0.0716, 0.6657]], "relaxed_in": "r²SCAN+rVV10", "starting_structure": "a measured one from the Crystallography Open Database"}, "ground_state": {"method": "r²SCAN+rVV10", "program": "our DFT code", "energy_above_hull_meV_per_atom": 416, "magnetic_order": "none"}, "notes_on_the_results": {"notes": ["The basins leave out 7% of the cell, where the density is under 0.001 electrons per bohr³.", "The remaining notes are on the crystal's structure and ground state.", "Its volume ends 6% smaller than in the measured structure from which it began. The calculation leaves out thermal and zero-point expansion."]}, "run_times": {"this_property": ["Our DFT code, r²SCAN+rVV10 single point with Bader charges (48 atoms, 80 k-points): 31 s on 16 vCPUs (AMD EPYC)."]}}